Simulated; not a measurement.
{"formula": "NiF2", "space_group": "P4_2/mnm", "property": "the elastic constants, and the bulk, shear and Young's moduli, in a hybrid", "method": {"name": "small strains in a hybrid, starting from the crystal as relaxed in B3LYP", "program": "dft", "run_in": "B3LYP", "as_run": ["The DFT code strained the relaxed crystal in B3LYP. Its stresses aren't corrected for its coarse k-mesh, since r²SCAN may not hold this insulator's state."], "in_general": "The crystal is strained slightly along each independent direction, in the hybrid that relaxed it and its own magnetic order. Each cell's atoms are relaxed on a coarse k-mesh, and r²SCAN's change of stress on a fine one corrects for that, except in a magnetic or correlated insulator, or where a strain nearly closes r²SCAN's gap. The moduli are Hill's means at 0 K. The DFT code relaxes the crystal and each strained cell's atoms, and gives the stresses. Our own scripts combine them and fit the constants."}, "caution": "Some of these results are doubtful; see the notes after them.", "structure": {"cell": {"a": 4.71, "c": 3.103}, "sites": [["Ni", "2a", 0, 0, 0], ["F", "4f", 0.3037, 0.3037, 0]], "relaxed_in": "B3LYP", "starting_structure": "a measured one from the Crystallography Open Database"}, "values": {"bulk_modulus_in_GPa": 113, "shear_modulus_in_GPa": 46, "Young's_modulus_in_GPa": 121}, "notes_on_the_results": {"notes": ["The DFT code strained the relaxed crystal in B3LYP. Its stresses aren't corrected for its coarse k-mesh, since r²SCAN may not hold this insulator's state.", "Elastic constants in GPa (atoms relaxed under strains of about 1%, x along a and y in the plane of a and b): C₁₁ = 140, C₁₂ = 101, C₁₃ = 83.9, C₃₃ = 214, C₄₄ = 44.5, C₆₆ = 93.1.", "A polycrystal, by Hill's mean: bulk modulus 113 GPa, shear modulus 45.7 GPa, Young's modulus 121 GPa, Poisson's ratio 0.32."]}, "run_times": {"this_calculation": ["B3LYP relaxation in a fixed cell for the elastic constants, 5 runs (6 atoms, 54 k-points, spin-polarised): from 40 s (4 steps) to 2.6 min (6 steps) on 16 vCPUs, summing to 7.1 min."]}}